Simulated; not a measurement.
{"formula": "Zr3C2", "space_group": "P-3m1", "property": "magnetic ground state among collinear orders", "method": {"name": "r²SCAN", "program": "dft", "known_error": "On metals with no moment on V to Ni or in an f shell in our tests, it told rightly whether a magnet has a net moment or is an antiferromagnet in 4 of 7, gave moments to 7 of 18 that have no magnetic order, and made weak magnets' moments several times too large. Its competing phases and elements may have used any of our builds. Put on one zero, their energies agreed within 0.13 meV per atom in nine of ten, but about one magnetic run in fifty ended in another state."}, "notes": ["The moments are spins alone, and a site's is that within a sphere whose radius is about 0.4 of its atom's shortest bond.", "A label such as Zr2 counts that element's sites, in the structure's order."], "caution": "Some of these results are doubtful; see the notes after them.", "structure": {"cell": {"a": 3.347, "c": 8.12}, "sites": [["Zr", "1a", 0, 0, 0], ["Zr", "2d", "1/3", "2/3", 0.3177], ["C", "2d", "1/3", "2/3", 0.8263]], "relaxed_in": "r²SCAN", "starting_structure": "a calculated one from the Alexandria database"}, "values": {"magnetic_order": "antiferromagnetic", "kind_of_order_is_decided_in_this_method": true, "net_moment_μB_per_formula_unit": 0.0, "site_moments_μB": {"Zr2": [0.07, -0.07]}, "list_of_orders": [{"order": "the ground state's order", "energy_meV_per_magnetic_atom": -6.0}, {"order": "no moments", "energy_meV_per_magnetic_atom": 0}]}, "ground_state": {"method": "r²SCAN", "program": "dft", "energy_above_hull_meV_per_atom": 39}, "notes_on_the_results": {"notes": ["By their coarse meshes of k-points, the list's energies can be several meV off.", "The crystal lies 39 meV per atom above another structure of this formula, one from OQMD in space group Fddd.", "Spins are parallel out to 3.35 Å, and opposed in all of the Zr2–Zr2 pairs at 3.53 Å and in all at 4.87 Å. The spins form alternating (001) layers, 3.0 to 5.2 Å apart. Only some starts reach its moments, and DFT often gives such a metal moments that the real one lacks, so this one's may not be real.", "This is the lowest state found from eight collinear starts. The list's distances and energies, per magnetic atom, are from rougher runs with fewer k-points, on the structure relaxed from parallel spins. With the two compared states relaxed and with the full k-points, this state lies 6.3 meV per magnetic atom below the state without moments. The atoms that count as magnetic here are 2/3 of the Zr."]}}